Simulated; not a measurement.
{"formula": "Cr3FeAs4", "space_group": "P2/m", "property": "Bader charges", "method": {"name": "r²SCAN, with Bader's analysis of the density", "program": "our DFT code", "known_error": "In our tests on over 100 crystals, our DFT code's and VASP's mean charges of an element differed by 0.01 e in the median, and by about 0.3 e at most, in perchlorates, where our DFT code's match a calculation with all the electrons."}, "notes": ["A Bader charge is not an oxidation state: in a salt it's usually smaller, and in an alloy it also counts how the atoms share the space.", "Our own script averages the atoms' charges, and gives any maximum of the density on a bond between two like atoms of a non-metal or metalloid to those atoms.", "Electrons between the atoms, as in an electride, count as an atom's unless the density has a maximum there.", "The remaining notes are on the crystal's structure and ground state.", "r²SCAN puts the magnetic metals Cr, Fe and Co too low in energy beside many of their compounds, so one that has been made can seem unstable, most of all where that element is among its competing phases.", "r²SCAN can give a metal moments that are too large, or that the real one lacks, and can choose the wrong order.", "r²SCAN's large moments on Cr made several metals' volumes over 5% too large in our tests."], "structure": {"cell": {"a": 5.51, "b": 3.712, "c": 6.507, "beta": 90.12}, "sites": [["Cr", "1a", 0, 0, 0], ["Cr", "1d", 0.5, 0, 0], ["Cr", "1f", 0, 0.5, 0.5], ["Fe", "1h", 0.5, 0.5, 0.5], ["As", "2m", 0.2541, 0, 0.6685], ["As", "2n", 0.2527, 0.5, 0.1685]], "relaxed_in": "r²SCAN", "starting_structure": "a calculated one from the Materials Project"}, "values": {"mean_charges_e": {"Cr": 0.97, "Fe": 0.68, "As": -0.9}, "mean_basin_volumes_Å3": {"Cr": 11.0, "Fe": 11.4, "As": 22.1}}, "ground_state": {"method": "r²SCAN", "program": "our DFT code", "energy_above_hull_meV_per_atom": 33, "magnetic_order": "ferrimagnetic"}, "notes_on_the_results": {"notes": ["The remaining notes are on the crystal's structure and ground state.", "The crystal's relaxation began in space group Pm with 8 atoms in the primitive cell, and ended within 0.03 Å of the higher symmetry of space group P2/m."]}, "run_times": {"this_property": ["Our DFT code, r²SCAN single point with Bader charges (8 atoms, 640 k-points, spin-polarised): 96 s on 16 vCPUs (AMD EPYC)."]}}